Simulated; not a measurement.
{"formula": "YAgTe2", "space_group": "P-42_1m", "property": "point defect", "of": {"defect": "F on Te's site"}, "method": {"name": "HSE06 supercell at one k-point, with the atoms held where r²SCAN+rVV10 left them after a search in PBEsol, and corrected for its size", "program": "VASP 6.6.1, with our DFT code for the band gap and the permittivities, and pydefect 0.10.1 for the correction", "known_error": "Twenty donors' levels were 0.13 eV from measured ones on average, but the eight deeper than 0.1 eV were 0.3 off and the worst 1.2."}, "notes": ["Charges from +1 to −1 were calculated, in a supercell of 48 atoms whose images lie 10.1 Å apart. There, at one mean-value k-point, away from Γ, VASP relaxed twelve defect structures with PBEsol, and then, with r²SCAN+rVV10, the best at each charge that the defect held. A relaxation stops, often at its first step in the second functional, once it is predicted to gain under 4 meV more in the first or 8 meV in the second, and that gain is counted. One that runs out of steps may have up to 50 meV left. The size correction (after Kumagai and Oba) uses a static permittivity of 16.3 to 17.8 by axis.", "Only the nearest neighbours are listed, so longer bonds may be left out.", "The remaining notes are on the crystal's structure and ground state.", "r²SCAN+rVV10 puts Cu's and Ag's filled d levels too high, so such a compound's gap is typically 0.6 to 1.1 eV too narrow, and can close."], "caution": "The crystal's structure or ground state is in some doubt; see the notes after the results.", "values": {"host_band_gap_eV": 1.45, "stable_charges": [1, -1], "further_charges_may_be_stable": true, "transition_levels": [{"charges": "+1/-1", "above_valence_band_eV": 1.33, "below_conduction_band_eV": 0.12}]}, "structure": {"cell": {"a": 7.114, "c": 4.633}, "sites": [["Ag", "2a", 0, 0, 0], ["Y", "2c", 0, 0.5, 0.2001], ["Te", "4e", 0.2026, 0.7026, 0.7129]], "relaxed_in": "r²SCAN+rVV10", "starting_structure": "a calculated one from the Materials Project"}, "ground_state": {"method": "r²SCAN+rVV10", "program": "our DFT code", "energy_above_hull_meV_per_atom": 2, "magnetic_order": "none"}, "notes_on_the_results": {"notes": ["VASP then ran HSE06 on three of the defect's structures and on the perfect cell, with the atoms held. Those are the states that were stable in r²SCAN or might become so, and the hybrid hasn't tested any other charge. The valence-band top is the perfect cell's highest level, moved by r²SCAN's step from its k-point to the true top, and the gap of 1.4 eV is HSE06's by our DFT code. These values leave out spin–orbit coupling, which narrows the ground state's gap by 0.03 eV.", "As the Fermi level rises through the gap, the defect's charge goes from +1 to −1. (+1/−1) lies 1.33 eV above the valence-band top and 0.12 eV below the conduction-band bottom. It takes more than one electron at once, but there the charge 0 lies 0.00 eV higher, so near that a negative U isn't shown.", "Counting from the valence-band top, the study from r²SCAN+rVV10's energies, in the same gap, has (+1/−1) at 1.20 eV.", "At a charge of +1, it has 2 Y at 2.21 to 2.27 Å, where Te had 2 Ag at 2.88 Å and 3 Y at 3.02 to 3.13 Å (of which 2 Ag are now 3.75 to 3.91 Å away and 1 Y is now 3.93 Å away), and lies 0.8 Å off the site, and 2 Ag atoms have moved 0.7 to 0.9 Å away from the defect's site. At a charge of −1, it has 2 Y at 2.16 to 2.20 Å, where Te had 2 Ag at 2.88 Å and 3 Y at 3.02 to 3.13 Å (of which 2 Ag are now 3.32 to 3.86 Å away and 1 Y is now 3.94 Å away), and lies 1.1 Å off the site, and one Ag atom has moved 0.8 Å away from the defect's site.", "The remaining notes are on the crystal's structure and ground state.", "Only estimates put some other structures of this formula higher, so one may still be lower. They rest on stored DFT results in our DFT code's r²SCAN, shifted by a fit to the scale of our DFT code's r²SCAN+rVV10. Only the shift depends on structures that a learned potential relaxed."]}, "run_times": {"this_property": ["Our DFT code, r²SCAN single point, 2 runs (8 atoms): 10 s (48 k-points) and 25 s (160 k-points) on 4 vCPUs.", "Our DFT code, r²SCAN single point with band energies, 5 runs (8 atoms): from 9 s (48 k-points, bands at 6 k-points) to 16 s (48 k-points, bands at 46 k-points) on 4 vCPUs, summing to 64 s.", "Our DFT code, HSE06 single point with band energies (8 atoms, 64 k-points, bands at 2 k-points): 65 s on 16 vCPUs (AMD EPYC).", "Our DFT code, r²SCAN DFPT Γ-point phonons, permittivity and Born charges with their ground state (8 atoms, 90 k-points, further k-points of its own for the field's response): 65 s on 16 vCPUs (AMD EPYC).", "pydefect, finite-size charge corrections, 12 runs: 2 s each on 4 vCPUs, summing to 24 s.", "Its runs, timed or not, include those on the perfect crystal, and the semilocal search for the defect's structures."]}}